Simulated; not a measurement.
{"formula": "Nb2WSe6", "space_group": "C2/m", "property": "electric field gradients and quadrupole couplings", "method": {"name": "r²SCAN+rVV10", "program": "dft", "known_error": "In our tests on 74 crystals, 83 quadrupole couplings of various elements lay typically 10% from the measured ones, and within 25% four times in five, though small ones can be far off."}, "notes": ["The gradients are for atoms at rest. Vzz is the tensor's principal value of largest size. A coupling is the size of eQVzz/h, for the isotope's tabulated quadrupole moment Q (Stone, IAEA, INDC(NDS)-0833, 2021). A site's number counts its element's sites in the structure's order.", "Spin–orbit coupling is left out, which can move the gradients at and beside W. In our tests it moved some heavy elements' by next to nothing, and Bi's in Bi₂Se₃ by over half.", "We haven't compared a gradient at W with measurement, so the known error doesn't cover it."], "caution": "Some of these results are doubtful; see the notes after them.", "values": {"sites": {"Nb": {"Vzz_1e21_V_per_m2": -6.91, "asymmetry": 0.09, "Vzz_axis": "at 42° to its shortest bond (to Se)", "isotope": "93Nb", "quadrupole_coupling_size_MHz": 53.5, "highest_NQR_line_MHz": 8.9}, "W": {"Vzz_1e21_V_per_m2": -19.5, "asymmetry": 0.65}, "Se1": {"Vzz_1e21_V_per_m2": 14.2, "asymmetry": 0.45}, "Se2": {"Vzz_1e21_V_per_m2": 6.98, "asymmetry": 0.42}, "Se3": {"Vzz_1e21_V_per_m2": -16.0, "asymmetry": 0.11}}}, "structure": {"cell": {"a": 16.404, "b": 3.44, "c": 7.515, "beta": 111.19}, "sites": [["Nb", "4i", 0.3529, 0, 0.7094], ["W", "2a", 0, 0, 0], ["Se", "4i", 0.1678, 0, 0.0619], ["Se", "4i", 0.1731, 0, 0.5689], ["Se", "4i", 0.4895, 0, 0.2483]], "relaxed_in": "r²SCAN+rVV10", "starting_structure": "a calculated one from the Alexandria database"}, "ground_state": {"method": "r²SCAN+rVV10", "program": "dft", "energy_above_hull_meV_per_atom": 88, "magnetic_order": "none"}, "notes_on_the_results": {"notes": ["By Löwdin's projections, Nb's d orbitals hold 4.08 electrons, and dxy + dx²−y² − (dxz + dyz)/2 − dz² is −0.14, with z along the axis of Vzz. These counts move charge from anions to cations, so they compare only between sites with like neighbours, and to about 0.03 electron. A positive imbalance makes Vzz more positive, but uneven p orbitals, which aren't counted, often outweigh it.", "At W, Se1, Se2 and Se3, a coarser mesh of k-points may change the gradient by up to a quarter, or by 0.04 × 10²¹ V/m² where it is small."]}, "run_times": {"this_property": ["r²SCAN+rVV10 single point with electric field gradients, 2 runs (9 atoms): 13 s (1,120 k-points) and 58 s (2,112 k-points) on 16 vCPUs.", "r²SCAN+rVV10 single point (9 atoms, 450 k-points): 12 s on 16 vCPUs (AMD EPYC).", "Together these used 22 vCPU-minutes."]}}